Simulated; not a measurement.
{"formula": "AlSb", "space_group": "F-43m", "property": "the optical frequencies, with the atoms that move in each", "method": {"name": "lattice dynamics at Γ, starting from the crystal as relaxed in HSE06+D3", "program": "our DFT code", "run_in": "HSE06+D3", "as_run": ["Our DFT code calculated the vibrations at Γ by perturbation theory in HSE06+D3, for the relaxed crystal."], "in_general": "The harmonic frequencies at the zone centre of the primitive cell are calculated in the ground state's own method and magnetic order, for a metal or an insulator. They leave out the longitudinal shift, anharmonicity and the rest of the zone, so they can't show that a crystal is stable. Against 15 or more crystals' measurements, r²SCAN's and HSE06's highest frequency was typically 2 or 3% off, more if soft. Our DFT code gives the force constants, or VASP the forces on displaced atoms, from which our own scripts take them. The scripts impose the crystal's symmetry and the acoustic sum rule, and find the modes."}, "notes": ["Our DFT code calculated the vibrations at Γ by perturbation theory in HSE06+D3, for the relaxed crystal."], "values": {"lowest_optical_vibration_at_Γ_in_cm⁻¹": 333, "highest_vibration_at_Γ_without_the_longitudinal_shift_in_cm⁻¹": 333}, "structure": {"cell": {"a": 6.089}, "sites": [["Al", "4a", 0, 0, 0], ["Sb", "4c", 0.25, 0.25, 0.25]], "relaxed_in": "HSE06+D3", "starting_structure": "a measured one from the Crystallography Open Database"}, "notes_on_the_results": {"notes": ["Optical vibrations at Γ in cm⁻¹: 333 (×3). Its kinetic energy is 82% Al and 18% Sb. In a polar crystal these are the transverse frequencies.", "Each element's frequency in cm⁻¹, if one of its atoms moved in every primitive cell, all in step, with the other atoms held, as a root mean square over sites and directions: Al 302 and Sb 142. The root mean square of all the frequencies at Γ, with the three acoustic ones as zero, is 236 cm⁻¹."]}, "run_times": {"this_calculation": ["Our DFT code, HSE06+D3 DFPT Γ-point phonons with their ground state (2 atoms, 7×7×7 k-mesh): 2.2 min on 16 vCPUs (Intel Xeon)."]}}